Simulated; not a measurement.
{"step": "H in the O vacancy + H on a nearby anion → the vacancy + H₂, in a cell of charge +2", "site": "a vacancy of O", "place": "0.2 Å into the amorphous InGaZn₄O₇ from interface 2, amorphous InGaZn₄O₇ over amorphous Al₂O₃", "stack": "amorphous Al₂O₃ on amorphous InGaZn₄O₇", "series": ["the reactions of one O vacancy (at O113, a vacancy of O) in a stack of amorphous Al₂O₃ on amorphous InGaZn₄O₇, by the reagent", "the step H in the O vacancy + H on a nearby anion → the vacancy + H₂, in a cell of charge +2, at the O vacancy of amorphous InGaZn₄O₇ in a stack of amorphous Al₂O₃ on amorphous InGaZn₄O₇, by its depth at interface 2, amorphous InGaZn₄O₇ over amorphous Al₂O₃"], "model": "The clean cell has 273 atoms and is 11.0 × 11.0 Å in the plane. It repeats 14 Å of amorphous InGaZn₄O₇ and 11 Å of amorphous Al₂O₃, with no vacuum. The periodic stack has 14 Å of amorphous InGaZn₄O₇ and 11 Å of amorphous Al₂O₃, with two abrupt interfaces and no hydrogen. Both glasses were melted and quenched together, with walls to keep their cations from mixing, on the learned potential NEP89, and then annealed on the learned potential PET-MAD, while a restraint kept the layers from polarising along the normal. This one was chosen from 10 that r²SCAN relaxed, by their energies, gaps, built-in fields and odd coordinations. r²SCAN aged it by keeping whichever of 490 local disturbances lowered it, and relaxed its atoms and its period at a fixed area. The disorder of so small a cell leaves a built-in field of about 0.6 V/nm in the amorphous Al₂O₃, in r²SCAN. It is one model of many possible local structures.", "method": "Plane-wave PAW DFT in our DFT code, with waves that fade out about a cutoff of 510 eV and end at 561, the one k-point (¼, ¼, ¼) and 0.01 eV of Gaussian smearing. A model of springs sketched routes for this step, with its possible partners and the sides from which they meet. A learned potential followed those, and proposed 4 routes. The meta-GGA r²SCAN took a single point at each one's top, and relaxed the ends of the lowest 3, with all atoms free in a fixed lattice. It ran a climbing-image nudged elastic band of five inner images on 2 of them, and the one with about the lowest top is given, with a preference for the named bonds and for low ends. The screened hybrid HSE06 then relaxed that route's ends and band again. The values in the double range-separated hybrid HISS are single points on HSE06's structures. A charge's periodic images are removed by this study's own solution of Komsa and Pasquarello's model for layered dielectrics. A band edge is the bulk's in the same functional, lined up by the potential in its layer. Every functional's start, top and end were solved with a search for lower electronic states. This is one step at one site of one model, and another mechanism can be lower. The energies have no vibrations, tunnelling or temperature.", "known_errors": "Against 10 measured activation energies of H₂'s reaction with dangling bonds and of the H's loss, with zero-point terms, HSE06 was 0.35 eV off on average (16% of their size). That missed our marks, but beat predicting no change between like cases. The others' mean misses were: HISS 0.36 eV (17%), r²SCAN 0.39 eV (18%). At the Si and Ge of a channel, its barriers counted from H₂ in the gas were on average 0.33 eV too low (21%), and its energies to free an H atom 0.48 eV too high (18%). Some of the measured barriers count from H₂ dissolved in the oxide, which could move that first error by 0.1 eV (6%) either way. Those are all in Si, SiGe, SiC or SiO₂, and no other material's, passivant's or step's energy was checked. In 162 cases drawn at random, a wider search from another seed found a top over 0.1 eV lower in r²SCAN for 11, by up to 1.05 eV (65% of its barrier). In 124 cases, VASP's r²SCAN barrier on the same structures differed by 0.01 eV on average (0.9%).", "conventions": "The reaction energy is the end's less the start's. Each is this route's own local minimum, with the reactants or the products side by side, and their lowest form can lie well under it. Atoms keep their numbers in the clean stack, but for added ones and the site's own H, which follow those, and z runs across the layers. Each near atom is given in one periodic image, so a bond may cross the cell's edge. An IAO charge is an atom's charge in our DFT code's intrinsic atomic orbitals. This thin cell's gap is wider than the bulk's, so it can hold a carrier on atoms that it would leave in a thick layer.", "bonds_in_HSE06": {"broken": ["Al152–H274", "Al170–O198", "O242–H275"], "formed": ["O100–Al152", "H274–H275"]}, "barrier_eV": {"HSE06": 0.83, "HISS": 0.91, "r²SCAN": 0.73}, "reverse_barrier_eV": {"HSE06": 0.88, "HISS": 0.94, "r²SCAN": 0.87}, "reaction_energy_eV": {"HSE06": -0.05, "HISS": -0.03, "r²SCAN": -0.14}, "agreement_of_the_functionals": {"spread_of_the_barrier": "0.18 eV, or 22% of HSE06's barrier", "all_give_the_reaction_energy_one_sign": true}, "paths": {"HSE06": {"distance_along_it_angstrom": [0.0, 0.6, 1.17, 1.66, 2.31, 2.95, 3.71], "uncorrected_energy_eV": [0.0, 0.11, 0.39, 0.82, 0.45, 0.05, -0.04], "lengths_angstrom": {"In19–H274": [2.69, 2.97, 3.2, 3.28, 3.17, 3.01, 2.72], "Zn58–H274": [3.17, 3.21, 3.19, 3.07, 3.14, 3.17, 3.3], "O100–Al152": [3.27, 3.17, 3.04, 2.89, 2.45, 1.98, 1.95], "Al152–H274": [1.68, 1.66, 1.65, 1.79, 2.2, 2.67, 2.95], "Al170–O198": [2.02, 2.07, 2.25, 2.43, 2.49, 2.57, 2.63], "O242–H275": [0.99, 0.98, 1.0, 1.36, 1.89, 2.14, 2.42], "H274–H275": [2.3, 1.94, 1.45, 0.93, 0.77, 0.75, 0.75]}}, "r²SCAN": {"distance_along_it_angstrom": [0.0, 0.77, 1.6, 2.11, 2.63, 3.18, 3.72], "uncorrected_energy_eV": [0.0, 0.18, 0.71, 0.46, 0.1, -0.1, -0.13], "lengths_angstrom": {"In19–H274": [2.67, 3.04, 3.29, 3.21, 3.1, 2.92, 2.73], "Zn58–H274": [3.15, 3.18, 3.05, 3.11, 3.14, 3.2, 3.3], "O100–Al152": [3.27, 3.13, 2.91, 2.6, 2.13, 1.97, 1.96], "Al152–H274": [1.68, 1.66, 1.79, 2.08, 2.5, 2.75, 2.97], "Al170–O198": [2.02, 2.13, 2.41, 2.46, 2.52, 2.59, 2.62], "O242–H275": [1.0, 0.98, 1.35, 1.81, 2.02, 2.21, 2.44], "H274–H275": [2.3, 1.78, 0.93, 0.78, 0.75, 0.75, 0.75]}}}, "hydrogen's_vibrations_in_r²SCAN": {"moving_atoms_with_all_others_held": ["H274", "H275"], "harmonic_modes_per_cm": {"start": [661, 780, 1069, 1133, 1478, 2962], "top": ["435i", 492, 1026, 1260, 1517, 1992], "end": [284, 328, 384, 467, 523, 4270]}, "zero_point_energy_to_add_eV": {"barrier": {"H": -0.111, "D": -0.079}, "reverse_barrier": {"H": 0.002, "D": 0.001}, "reaction_energy": {"H": -0.113, "D": -0.08}}}, "rates": {"about": "Estimates as (kT/h) exp(−barrier/kT), with any zero-point term above, and with no entropy or tunnelling. They are for atoms that already lie as at that end, so the supply of a reactant isn't in them. A barrier under 0.15 eV has none, nor has a path with no top between its ends, or an end that is held or that lies over a dip. The isotope ratio is from the harmonic partition functions of the modes above. An error of 0.1 eV is a factor of 18 at 125 °C, and of 6 at 400 °C.", "forward at 125 °C": {"log10_per_second": {"HSE06": 3.8, "HISS": 2.8, "r²SCAN": 5.1}, "spread_in_decades": 2.3, "rate_over_that_with_D_for_every_moving_H": 2.7}, "forward at 400 °C": {"log10_per_second": {"HSE06": 7.8, "HISS": 7.2, "r²SCAN": 8.5}, "spread_in_decades": 1.3, "rate_over_that_with_D_for_every_moving_H": 2.0}, "reverse at 125 °C": {"log10_per_second": {"HSE06": 1.8, "HISS": 1.0, "r²SCAN": 1.9}, "spread_in_decades": 0.9, "rate_over_that_with_D_for_every_moving_H": 1.9}, "reverse at 400 °C": {"log10_per_second": {"HSE06": 6.5, "HISS": 6.1, "r²SCAN": 6.6}, "spread_in_decades": 0.5, "rate_over_that_with_D_for_every_moving_H": 1.9}}, "electrons_in_HSE06": {"gap of amorphous InGaZn₄O₇, eV": 2.47, "start": {"iao_charges": {"H274": -0.29, "H275": 0.38, "Al152": 1.18, "Zn58": 1.52, "In19": 1.15, "O242": -0.83}}, "top": {"iao_charges": {"H274": -0.19, "H275": 0.24, "Al152": 1.31, "Zn58": 1.51, "In19": 1.16, "O242": -0.92}}, "end": {"iao_charges": {"H274": 0.02, "H275": 0.02, "Al152": 1.34, "Zn58": 1.5, "In19": 1.15, "O242": -1.01}}}, "ends_in_HSE06": {"start": [{"atom": "H274", "bonds_angstrom": {"Al152": 1.677}}, {"atom": "H275", "bonds_angstrom": {"O242": 0.992}}, {"atom": "Al152", "bonds_angstrom": {"H274": 1.677, "O135": 1.733, "O221": 1.784, "O129": 1.797}, "bond_angles_degrees": [103.0, 105.6, 106.0, 109.1, 113.1, 118.6]}, {"atom": "Zn58", "bonds_angstrom": {"O95": 1.838, "O242": 1.943, "O235": 1.974}, "bond_angles_degrees": [79.0, 111.5, 161.5]}, {"atom": "In19", "bonds_angstrom": {"O271": 2.07, "O97": 2.118, "O69": 2.151, "O120": 2.177, "O212": 2.288}}, {"atom": "O242", "bonds_angstrom": {"H275": 0.992, "Al175": 1.796, "Zn58": 1.943, "Al170": 2.076}, "bond_angles_degrees": [84.6, 100.4, 104.3, 114.6, 114.8, 132.1]}], "end": [{"atom": "H274", "bonds_angstrom": {"H275": 0.75}}, {"atom": "H275", "bonds_angstrom": {"H274": 0.75}}, {"atom": "Al152", "bonds_angstrom": {"O221": 1.777, "O135": 1.781, "O129": 1.788, "O100": 1.954}, "bond_angles_degrees": [80.7, 91.4, 101.4, 111.6, 121.2, 146.6]}, {"atom": "Zn58", "bonds_angstrom": {"O95": 1.829, "O242": 1.854, "O235": 1.953}, "bond_angles_degrees": [83.5, 111.1, 161.1]}, {"atom": "In19", "bonds_angstrom": {"O271": 2.048, "O97": 2.113, "O69": 2.163, "O120": 2.169, "O212": 2.236}}, {"atom": "O242", "bonds_angstrom": {"Al175": 1.732, "Al170": 1.825, "Zn58": 1.854}, "bond_angles_degrees": [93.8, 120.6, 129.9]}]}, "near_atoms_in_HSE06_angstrom": {"start": {"H275": [-0.81, 0.04, -0.6], "H274": [1.07, 0.26, 0.71], "O242": [-1.49, -0.32, 0.02], "Al152": [1.47, 0.95, -0.76], "O221": [0.01, 0.8, -1.78], "Al175": [-0.99, -1.82, 0.88], "Zn58": [-1.93, 1.17, 1.18], "O214": [-0.74, -1.99, -1.8], "O212": [-0.76, -1.15, 2.51], "Al193": [-0.47, -0.6, -2.87], "Al170": [-3.23, 0.19, -0.98], "O235": [-2.43, 1.9, -0.58], "O135": [1.83, 2.59, -0.34], "O129": [2.98, 0.14, -1.3], "Al159": [-1.39, 2.16, -2.15], "O236": [-2.45, 0.56, -2.64], "Ga1": [2.01, -2.7, 1.41], "In19": [1.03, -0.02, 3.39], "O82": [3.38, -1.72, 0.67], "O130": [-2.47, -2.74, 0.7], "O95": [-1.8, 2.5, 2.44], "O205": [-3.94, 0.1, 0.73], "O69": [2.16, -1.82, 3.01], "O120": [2.97, 0.84, 2.93], "O264": [-3.66, -1.5, -1.67], "In20": [2.96, 2.67, 1.56], "Al154": [1.32, 3.99, -1.51], "O97": [0.11, 1.67, 4.27], "Al169": [4.39, 1.29, -1.29], "Zn43": [-2.48, 4.0, 1.46], "O100": [3.83, 2.31, -2.56], "O225": [1.81, 1.5, -4.52], "O198": [-4.77, 1.33, -1.6], "O271": [0.97, -0.69, 5.35], "Zn32": [1.62, -2.58, 4.79]}, "top, those over 0.1 Å from the start": {"H275": [0.0, 0.0, 0.0], "H274": [0.9, 0.09, 0.21], "O242": [-1.32, -0.3, 0.1], "Al152": [1.55, 1.06, -1.15], "O221": [0.08, 0.97, -2.05], "Zn58": [-1.8, 1.22, 1.15], "O212": [-0.69, -1.18, 2.59], "Al170": [-2.95, 0.1, -0.93], "In19": [1.04, -0.06, 3.49], "O100": [3.73, 2.34, -2.55], "O198": [-4.77, 1.54, -1.65]}, "end, those over 0.1 Å from the start": {"H275": [0.84, 0.27, 0.59], "H274": [1.53, 0.11, 0.82], "Al152": [1.89, 1.44, -1.79], "O221": [0.18, 1.04, -2.06], "Al175": [-1.01, -1.75, 0.94], "Zn58": [-1.53, 1.32, 1.02], "O212": [-0.66, -1.18, 2.6], "Al193": [-0.48, -0.47, -2.83], "Al170": [-2.94, 0.07, -0.89], "O135": [1.77, 2.63, -0.47], "O129": [3.09, 0.17, -1.43], "In19": [1.05, -0.06, 3.5], "O82": [3.3, -1.62, 0.66], "O130": [-2.47, -2.73, 0.84], "O95": [-1.7, 2.55, 2.36], "O205": [-4.14, 0.04, 0.49], "In20": [2.94, 2.69, 1.44], "Al154": [1.23, 4.15, -1.46], "Al169": [4.47, 1.34, -1.32], "O100": [3.49, 2.31, -2.5], "O198": [-4.83, 1.69, -1.74]}}, "other_routes_in_r²SCAN": ["Its top lies 0.41 eV under the given one's, and in it H274–H275 doesn't change as named."], "run_times": ["r²SCAN relaxation in our DFT code (273 atoms): 41 s on 16 vCPUs (AMD EPYC).", "r²SCAN single point with a search for lower states in our DFT code, 4 runs (273 to 274 atoms): 153 to 213 s each on 16 vCPUs (AMD EPYC, Intel Xeon).", "sketches of the reaction's routes from a model of springs: 4 s on 2 vCPUs (AMD EPYC).", "searches for saddles and their ends with a learned potential, and not DFT (274 atoms): 56 s on one shared H100.", "r²SCAN single point in our DFT code, 4 runs (274 atoms): 61 to 91 s each on 16 vCPUs (Intel Xeon).", "r²SCAN relaxation of a reaction's end in our DFT code, 6 runs (274 atoms): 107 to 568 s each on 16 vCPUs (AMD EPYC, Intel Xeon).", "r²SCAN elastic band in our DFT code, 2 runs (274 atoms): 886 to 1,527 s each on 16 vCPUs (Intel Xeon).", "HSE06 relaxation in our DFT code (273 atoms): 400 s on 16 vCPUs (AMD EPYC).", "HSE06 single point with a search for lower states in our DFT code (273 atoms): 607 s on 32 vCPUs (AMD EPYC).", "HSE06 relaxation of a reaction's end in our DFT code, 2 runs (274 atoms): 14 to 17 s each on one H200.", "HSE06 elastic band in our DFT code (274 atoms): 130 s on one H200.", "HSE06 single point with a search for lower states in our DFT code, 3 runs (274 atoms): 37 to 50 s each on one H200.", "HISS single point with a search for lower states in our DFT code, 3 runs (274 atoms): 53 to 121 s each on one H200.", "HISS single point with a search for lower states in our DFT code (273 atoms): 625 s on 32 vCPUs (AMD EPYC).", "r²SCAN displacements of hydrogen in our DFT code, 3 runs (274 atoms): 271 to 485 s each on 16 vCPUs (AMD EPYC, Intel Xeon)."]}